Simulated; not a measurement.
{"formula": "NaInO2", "space_group": "R-3m", "property": "the gap in a hybrid that is tuned to an exact condition in this crystal", "method": {"name": "an optimally tuned hybrid, starting from the crystal as relaxed in r²SCAN", "program": "Our DFT code; Quantum ESPRESSO 7.5 and the patched development version 8.0dev_s227 for the tuning; Wannier90 4.0.3", "run_in": "an optimally tuned hybrid with spin–orbit coupling", "in_general": "It is a PBE-based variant of Wing et al.'s hybrid (arXiv:2012.03278). Exact exchange has a share 1/ε∞ at long range. At short range it is tuned until removing an electron from a valence Wannier function costs its level's depth. Elements beyond Ni bring spin–orbit coupling. On 16 simple solids' measured cells, ours missed measured gaps by 0.13 eV on average, 0.4 at worst, allowing for omitted zero-point motion. Quantum ESPRESSO gives the energies, Wannier90 the function, pydefect the images' term and our DFT code the bands. Our own scripts find the share and the function's level and spread, and take spin–orbit coupling and off-mesh edges from a simpler hybrid.", "caveats": ["With r²SCAN's permittivity in place of a hybrid's, this version's gaps lay 0.1 eV under the published method's on average in 16 solids, and 0.3 eV under at most."]}, "notes": ["The crystal as relaxed in r²SCAN was calculated, with no atom moved, in a hybrid based on PBE whose share of exact exchange changes smoothly with the distance between electrons, from one value to another, and is half-way at 1.3 Å. That distance, set by a range parameter of 0.2 per bohr, is held fixed. Quantum ESPRESSO and Wannier90 tuned the share, and our DFT code gave the bands.", "The share at short range was tuned on a Wannier function of the topmost isolated valence bands (6 per formula unit), the one whose mean level was highest in a first trial. Its centre is at O, and its spread is 1.35 Å²."], "values": {"band_gap_by_the_optimally_tuned_hybrid_in_eV": 4.36, "excess_of_the_least_direct_gap_over_the_band_gap_by_the_optimally_tuned_hybrid_in_eV": 0.09, "tuned_share_of_exact_exchange_at_short_range_in_%": 23.5, "spread_of_the_Wannier_function_that_it's_tuned_on_in_Å²": 1.35}, "structure": {"cell": {"a": 3.241, "c": 16.317}, "sites": [["Na", "3a", 0, 0, 0], ["In", "3b", 0, 0, 0.5], ["O", "6c", 0, 0, 0.2381]], "relaxed_in": "r²SCAN", "starting_structure": "a calculated one from the Materials Project"}, "notes_on_the_results": {"notes": ["At long range the share is 28.0%, the inverse of the electronic permittivity, which by perturbation theory in r²SCAN is 3.58, the mean of the principal values 3.04, 3.84 and 3.84.", "In exact theory, taking an electron out of the highest filled level costs just that level's depth. A solid's bands are too spread out to show whether a hybrid obeys this, so it is asked of the function. In a cell of 44 atoms, with 0.71 eV added for the hole's periodic images, taking the electron out cost 0.06 eV more than the depth at a share of 22%, and 0.30 eV less than the depth at a share of 31%. A straight line through those gives the tuned share, 23.5%. An error of a tenth in the images' term would move that by 1.8 points.", "Band gap in the tuned hybrid, with spin–orbit coupling: 4.36 eV, indirect, from the zone-boundary point k = (0, 0, 1.5) to Γ. The least direct gap is 4.44 eV, at Γ. Without the coupling the band gap is the same. Here k is in the reciprocal axes of the conventional cell."]}, "run_times": {"this_calculation": ["Our DFT code, r²SCAN DFPT permittivity and Born charges with their ground state (4 atoms, 338 k-points, further k-points of its own for the field's response): 7 s on 4 vCPUs (Intel Xeon 6975P-C).", "pydefect, image-charge correction: 2 s on 4 vCPUs (Intel Xeon).", "Our DFT code, PBE0 single point with band energies (4 atoms, 196 k-points, bands at 3 k-points): 10 s on 16 vCPUs (AMD EPYC).", "Our DFT code, range-separated hybrid single point (4 atoms, 196 k-points): 5 s on 16 vCPUs (AMD EPYC).", "Our DFT code, r²SCAN+SOC single point with band energies (4 atoms, 108 k-points, with a search for the band edges over many further k-points): 4 s on 4 vCPUs (AMD EPYC).", "Our DFT code, PBE0+SOC single point (4 atoms, 196 k-points): 20 s on 16 vCPUs (AMD EPYC)."]}}